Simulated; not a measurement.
{"formula": "Ta2O3(TeO3)2", "space_group": "P2_1/c", "property": "doping limits", "method": {"name": "r²SCAN supercells of the charged native defects, at one k-point, corrected for their size, and set against HSE06's band edges", "program": "VASP 6.6.1, with our DFT code for the band edges and the permittivity, and pydefect 0.10.1 for the correction", "known_error": "Where two crystals' limits differed by 0.75 eV or more, the one with the lower value had reached the higher measured carrier density in 26 of 26 p-type pairs, mostly against three oxides, and 36 of 47 n-type ones, and in wide gaps the limits can be too hopeful by 0.7 eV or more."}, "notes": ["The limits are from vacancies of Ta, Te and O; the vacancy of a whole TeO₃ ion; interstitial Ta, Te and O; the antisites O on Ta, O on Te, Ta on O, Ta on Te, Te on O and Te on Ta. Of the sites of O, only three were calculated. Net charges are in brackets, with any spin. With its electrons paired, each is taken at its usual charges, or, if it has none, at growing charges of both signs, up to one that is too great for it, and beyond 4 only as far as its ions' full charges lead. Unpaired electrons are tried where one of those states has a level for them. A listed state needn't be the defect's stable one anywhere in the gap, and at a high charge may include carriers that the host traps beside it. No molecular ion was calculated as an interstitial. The supercell has 104 atoms, and its images lie 10.4 Å apart. There, at one mean-value k-point, away from Γ, VASP relaxed 151 defect structures with PBEsol, and then, with r²SCAN, each defect's best at each charge that it held. A relaxation stops, often at its first step in the second functional, once it is predicted to gain under 4 meV more in the first or 8 meV in the second, and that gain is counted. One that runs out of steps may have up to 50 meV left. The size correction (after Kumagai and Oba) uses a static permittivity of 20 to 27 by axis.", "A limit is the Fermi level at which the first of these native defects costs nothing, and says nothing of whether a dopant dissolves or is shallow.", "The remaining notes are on the crystal's structure and ground state.", "In a wide-gap oxide of Ti, V, Nb, Ta, Mo or W, the gap in r²SCAN is typically 0 to 15% below the measured edge of absorption, by our tests."], "structure": {"cell": {"a": 7.155, "b": 7.557, "c": 14.731, "beta": 102.78}, "sites": [["Ta", "4e", 0.0538, 0.2011, 0.9329], ["Ta", "4e", 0.3671, 0.0042, 0.5986], ["Te", "4e", 0.1292, 0.6367, 0.8162], ["Te", "4e", 0.461, 0.064, 0.8338], ["O", "2a", 0, 0, 0], ["O", "2d", 0.5, 0, 0.5], ["O", "4e", 0.0946, 0.5923, 0.6886], ["O", "4e", 0.1142, 0.0977, 0.3531], ["O", "4e", 0.1751, 0.6705, 0.0526], ["O", "4e", 0.2076, 0.196, 0.5439], ["O", "4e", 0.2771, 0.0487, 0.7202], ["O", "4e", 0.2845, 0.065, 0.9104], ["O", "4e", 0.3986, 0.657, 0.8327], ["O", "4e", 0.4803, 0.1914, 0.3284]], "relaxed_in": "r²SCAN", "starting_structure": "a measured one from the Crystallography Open Database"}, "values": {"host_band_gap_eV": 4.67, "p_type_limit_above_valence_band_eV": 1.78, "n_type_limit_below_conduction_band_eV": null, "growth_for_these_limits": "the best for each doping"}, "ground_state": {"method": "r²SCAN", "program": "our DFT code", "energy_above_hull_meV_per_atom": 0, "magnetic_order": "none"}, "notes_on_the_results": {"notes": ["Aligned by the mean electrostatic potential, HSE06's valence-band top lies 0.61 eV below r²SCAN's, and its conduction-band bottom 0.32 eV above r²SCAN's, whose gap is 3.74 eV with the supercell's settings. These values leave out spin–orbit coupling, which narrows the ground state's gap by 0.10 eV. HSE06 can make a gap this wide too narrow, and both limits too hopeful. In our tests the limits were up to 0.7 eV too hopeful in main-group oxides and nitrides, and the gaps fell shortest in salts, while those of titanates and a tantalate were about right. The chemical potentials are bounded by the crystal's competing phases, calculated in our DFT code with r²SCAN at 0 K, and by O₂ at 1000 K and 1 bar, with free energies from CODATA and the NIST-JANAF tables. Any lower form of its own formula is ignored.", "p-type limit: 1.78 eV, counted from the valence-band top into the gap. With the Fermi level there, the O vacancy (2+) and Te on Ta (+) cost nothing. This is in the growth that favours p-type doping most, with chemical potentials, counted from the elements at 0 K, of −7.69 eV for Ta, −0.81 eV for Te and −1.25 eV for O, in equilibrium with solid Ta₆O₁₃(TeO₃)₂ (structure by analogy). The limit depends on how stable solid Ta₆O₁₃(TeO₃)₂ really is, for which only a predicted structure was used.", "In that growth, with the Fermi level at the valence-band top, the formation energies, in the order in which the donors would pin it, are −3.56 eV for the O vacancy (2+), −1.78 eV for Te on Ta (+), −6.36 eV for interstitial Te (4+), −7.81 eV for interstitial Ta (5+), −9.35 eV for Te on O (6+), −9.08 eV for interstitial Te (6+), −7.15 eV for interstitial Te (5+, spin 1/2), −7.15 eV for Te on O (5+, spin 1/2), −9.74 eV for Ta on O (7+), −5.39 eV for Te on O (4+), −3.90 eV for interstitial Te (3+, spin 1/2), −2.54 eV for the TeO₃ vacancy (2+), −6.90 eV for Ta on O (6+, spin 1/2), −4.28 eV for interstitial Ta (4+, spin 1/2), −5.26 eV for Ta on O (5+), −2.82 eV for Te on O (3+, spin 1/2), −2.25 eV for Ta on O (4+, spin 1/2), −0.85 eV for Te on O (2+), −0.20 eV for Ta on Te (+), 2.33 eV for Ta on O (3+), 5.00 eV for O on Te (4+), 3.83 eV for O on Te (3+, spin 1/2), 1.38 eV for Te on O (+, spin 1/2), 6.46 eV for O on Ta (3+), 4.44 eV for O on Te (2+), 5.14 eV for Ta on O (2+, spin 1/2), 7.06 eV for O on Ta (2+, spin 1/2), 5.52 eV for O on Te (+, spin 1/2), 8.39 eV for Ta on O (+) and 8.87 eV for O on Ta (+). Where a defect costs more at a greater charge, by these energies it never takes that charge with the Fermi level in the gap. For a lower form of Ta on O (+) and a lower form of Ta on O (3+) there is only a rough estimate from PBEsol, by which each would pin the Fermi level later. Around the O vacancy (2+), its nearest Te (at first 1.87 Å away) moves about 0.9 Å outwards, and its nearest Ta (at first 2.03 Å away) moves about 0.3 Å outwards.", "n-type limit: not settled, since the whole cell rearranged around one form of O on Te (6−), which might pin first. The structures that did settle put it at 1.01 eV or more, counted from the conduction-band bottom into the gap. With the Fermi level at that value, interstitial O (2−) costs nothing. This is with chemical potentials, counted from the elements at 0 K, of −6.68 eV for Ta, 0.00 eV for Te and −1.66 eV for O, in equilibrium with elemental Te and solid Ta₆O₁₃(TeO₃)₂ (structure by analogy). The limit depends on how stable solid Ta₆O₁₃(TeO₃)₂ really is, for which only a predicted structure was used.", "In that growth, with the Fermi level at the conduction-band bottom, the formation energies, in the order in which the acceptors would pin it, are −2.02 eV for interstitial O (2−), −5.86 eV for O on Te (6−), −3.82 eV for the Te vacancy (4−), −4.03 eV for the Ta vacancy (5−), −0.72 eV for Te on Ta (−), −3.14 eV for O on Te (5−, spin 1/2), −1.39 eV for O on Te (4−), −1.16 eV for the Ta vacancy (4−, spin 1/2), −0.86 eV for the Te vacancy (3−, spin 1/2), −1.23 eV for O on Ta (5−), −1.61 eV for O on Ta (7−), −0.63 eV for O on Ta (6−, spin 1/2), 0.50 eV for O on Ta (4−, spin 1/2), 0.45 eV for O on Te (3−, spin 1/2), 0.65 eV for Te on O (4−), 0.45 eV for Te on O (2−), 1.78 eV for Te on O (3−, spin 1/2), 0.87 eV for interstitial O (−, spin 1/2), 2.74 eV for O on Ta (3−), 2.87 eV for O on Te (2−), 1.74 eV for Te on O (−, spin 1/2), 5.09 eV for O on Ta (2−, spin 1/2), 9.06 eV for Ta on O (3−), 4.82 eV for O on Te (−, spin 1/2), 9.81 eV for Ta on O (2−, spin 1/2), 8.49 eV for O on Ta (−, spin 1) and 11.23 eV for Ta on O (−). Where a defect costs more at a greater charge, by these energies it never takes that charge with the Fermi level in the gap. For a lower form of Ta on O (3−) and Ta on O (4−) there is only a rough estimate from PBEsol, by which each would pin the Fermi level later. Interstitial O (2−) has 2 Te at 1.93 to 1.97 Å.", "A hole or an electron in a wide orbital that is made of a band's own states is taken to move with that band's edge from r²SCAN to HSE06. The formation energies above include that change, which is 1.23 eV for O on Te (4+)."]}, "run_times": {"this_property": ["Our DFT code, r²SCAN single point (52 atoms, 18 k-points): 15 s on 16 vCPUs (Intel Xeon).", "Our DFT code, HSE06 single point with band energies (52 atoms, 8 k-points, bands at 2 k-points): 2.1 min on 32 vCPUs (AMD EPYC).", "Our DFT code, r²SCAN single point with band energies (52 atoms, 24 k-points, bands at 4 k-points): 11 s on 16 vCPUs (AMD EPYC).", "Our DFT code, r²SCAN DFPT Γ-point phonons, permittivity and Born charges with their ground state (52 atoms, 18 k-points, further k-points of its own for the field's response): 2.8 min on 16 vCPUs (AMD EPYC).", "pydefect, finite-size charge corrections, 209 runs: 1 to 3 s each on 4 vCPUs, summing to 6.8 min.", "Its runs, timed or not, include those on the perfect crystal, and any on an element, but not those behind its hull of competing phases."]}}